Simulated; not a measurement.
{"formula": "UTiSe4", "space_group": "P2/m", "property": "magnetic ground state among collinear orders", "method": {"name": "r²SCAN+rVV10", "program": "dft", "known_error": "On compounds of Ce, Yb and the actinides in our tests, it told rightly whether a magnet has a net moment or is an antiferromagnet in 29 of 41, and gave moments to 30 of 43 that have no magnetic order. Its competing phases and elements may have used any of our builds. Put on one zero, their energies agreed within 0.13 meV per atom in nine of ten, but about one magnetic run in fifty ended in another state."}, "notes": ["The moments are spins alone, and a site's is that within a sphere whose radius is about 0.4 of its atom's shortest bond.", "A label such as Se1 counts that element's sites, in the structure's order.", "The values with spin–orbit coupling rest on a further run, with no atom moved and the spins started along c. All the others leave it out. A small change in an actinide's spin doesn't show that the coupling matters little.", "The polarisation is averaged over about 0.1 eV.", "A partly filled 5f shell has several states in r²SCAN, and a calculation can end in one that is up to 0.1 eV per atom above the lowest, with another gap and another ranking of the magnetic orders.", "The moments on uranium are the spins alone, without the orbital moment, which opposes the spin and is usually as large or larger. The real moments on uranium, and their order, may be quite different, or they may vanish.", "r²SCAN+rVV10 can give a metal moments that are too large, or that the real one lacks, and can choose the wrong order."], "caution": "Some of these results are doubtful; see the notes after them.", "values": {"magnetic_order": "ferromagnetic", "kind_of_order_is_decided_in_this_method": false, "net_moment_μB_per_formula_unit": 2.0, "magnetisation_T": 0.15, "site_moments_μB": {"U": 1.85, "Ti": 0.22, "Se1": -0.06, "Se2": -0.08}, "spin_polarisation_at_fermi_level_percent": 100, "whole_band_gap_of_the_insulating_spin_eV": 1.04, "with_spin_orbit": {"sizes_of_spin_moments_μB": {"U": 1.68, "Ti": 0.26}, "net_spin_moment_μB_per_formula_unit": 1.9}, "without_it_on_the_same_k_points": {"sizes_of_spin_moments_μB": {"U": 1.85, "Ti": 0.22}, "net_spin_moment_μB_per_formula_unit": 2.0}, "list_of_orders": [{"order": "parallel spins", "energy_meV_per_magnetic_atom": 0}, {"order": "spins opposed in none of the U–U pairs at 3.87 Å, all at 6.08 Å and none at 6.68 Å", "energy_meV_per_magnetic_atom": 0.1}, {"order": "spins opposed in none of the U–U pairs at 3.87 Å, none at 6.08 Å and all at 6.68 Å", "energy_meV_per_magnetic_atom": 37}, {"order": "spins opposed in none of the U–U pairs at 3.87 Å, all at 6.08 Å and all at 6.68 Å", "energy_meV_per_magnetic_atom": 38}, {"order": "spins opposed in all of the U–U pairs at 3.87 Å, all at 6.08 Å and all at 6.68 Å", "energy_meV_per_magnetic_atom": 43}]}, "structure": {"cell": {"a": 6.683, "b": 3.87, "c": 6.075, "beta": 90.94}, "sites": [["U", "1a", 0, 0, 0], ["Ti", "1e", 0.5, 0.5, 0], ["Se", "2m", 0.3566, 0, 0.2416], ["Se", "2n", 0.1908, 0.5, 0.7454]], "relaxed_in": "r²SCAN+rVV10", "starting_structure": "a calculated one, made by putting other elements into a structure from the Materials Project or the Crystallography Open Database and relaxing it with the learned potential PET-OMat"}, "ground_state": {"method": "r²SCAN+rVV10", "program": "dft", "energy_above_hull_meV_per_atom": 85}, "notes_on_the_results": {"notes": ["By their coarse meshes of k-points, the list's energies can be several meV off.", "The magnetic order is undecided, since the lowest states are too close to rank with confidence. One of them has opposed spins and no net moment, and the values are for another.", "This is the lowest state found from 14 collinear starts. The list's distances and energies, per U, are from rougher runs with fewer k-points, on the structure relaxed from parallel spins. With the two compared states relaxed and with the full k-points, the best other state lies 0.3 meV per U higher. The list leaves out further states, from +38 up.", "It is a half-metal, with its gap in the minority spin. r²SCAN puts the filled 5f levels of uranium too high and the empty ones too low, which can close a gap, and then makes its magnetic order and spin polarisation unreliable."]}}